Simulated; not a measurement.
{"formula": "CeZn2", "space_group": "Imma", "property": "phonon-limited electrical resistivity", "method": {"name": "An attempt at harmonic phonons and their coupling to each spin's electrons by linear response in PBEsol, without spin–orbit coupling, and then at the Boltzmann equation with the spins held as they came out, whose result our own script scales to the converged plasma energies", "program": "dft"}, "notes": ["Magnons and disorder of the spins are left out. They add to the resistivity and mix the two spins' currents, the more so the nearer the ordering temperature is, which isn't calculated here. PBEsol treats the f electrons of Ce as ordinary band electrons, which is wrong where they are nearly localised. Spin–orbit coupling, which mixes the spins, is left out too, and may matter with Ce.", "These numbers are for spins that are held in order, which can itself make directions differ. If the real crystal orders only below 300 K, or not at all, then at 300 K its current isn't polarised, and any disordered moments may scatter more than the phonons do.", "It's in PBEsol since we don't run r²SCAN's linear response on magnets.", "The remaining notes are on the crystal's structure and ground state.", "r²SCAN leaves the 4f electron of trivalent Ce at the Fermi level, which can make an insulator a metal. A partly filled 4f shell has several states in r²SCAN, and a calculation can end in one that is up to 0.1 eV per atom above the lowest.", "r²SCAN can give a metal moments that are too large, or that the real one lacks, and can choose the wrong order."], "caution": "Some of these results are doubtful; see the notes after them.", "values": {"resistivity_300K_microohm_cm": null}, "structure": {"cell": {"a": 4.617, "b": 7.463, "c": 7.379}, "sites": [["Ce", "4e", 0, 0.25, 0.0453], ["Zn", "8h", 0, 0.0633, 0.6638]], "relaxed_in": "r²SCAN", "starting_structure": "a measured one from the Crystallography Open Database"}, "measured": ["The measured Néel temperature is 7.5 K (Debray et al., The Journal of Chemical Physics, 1972)."], "ground_state": {"method": "r²SCAN", "program": "dft", "energy_above_hull_meV_per_atom": 0, "magnetic_order": "antiferromagnetic", "kind_of_order_is_decided_in_this_method": false}, "notes_on_the_results": {"notes": ["No value is given. PBEsol loses or turns 67% of its moments, so the response would be of another state than the ground state's. Either state may be the real one.", "PBEsol relaxes it to a rather different crystal. Its moments change by 48% with the smearing and k-points of the linear response, so they are too fragile for it. The run's numbers follow all the same. They may be far off.", "The DFT code relaxed the crystal again in PBEsol, starting from the ground state's magnetic order, where its volume is 9.5% smaller, its cell's proportions change by 29%, its atoms move by up to 0.49 Å and its space group becomes Immm. The moments within its atoms' spheres are 67% below the ground state's. Linear response gave its harmonic phonons and their coupling to each spin's electrons, on a mesh that stands for a supercell 13 Å wide.", "With the spins held as they came out, the Boltzmann equation gives a perfect crystal 59.8 μΩ cm from phonons at 300 K, as the inverse of its mean conductivity. It is 74.9 along a, 47.6 along b and 63.3 along c. The mean free path, weighted by the current, is 3.46 nm.", "Carriers, in PBEsol: those of each spin have a plasma energy of 1.65 eV and 0.61 states per eV per atom, with λ = 0.25 and λ_tr = 0.27. λ_tr counts each collision by how much it turns the current.", "The two spins conduct alike along every direction, so the current isn't polarised.", "By Drude's formula, the resistivity is scaled from the plasma energies on the Fermi surface's mesh to the converged ones. On half as many points along each axis of that mesh, it differs by up to 20%. For any spin that carries much of the current, the full mesh's density of states is within 3% of the converged one. The phonons' own mesh wasn't refined. The phonons were calculated directly at none of the wavevectors that would double the magnetic cell, so an instability there could be missed.", "The remaining notes are on the crystal's structure and ground state.", "The magnetic order is undecided, since the lowest states are too close to rank with confidence.", "In its magnetic order, a distortion strains the crystal by up to 0.3%, which is averaged out in the structure that is given."], "on_the_method": {"known_error": "It leaves out magnons and disorder of the spins, and in our tests it gave 0.24 to 0.79 times the measured resistivities of seven magnets that are ordered at 300 K, and Fe's current a polarisation of 21%, against 77% measured in a film (arXiv:2412.20531), but no crystal in those tests has f electrons among its bands. Those runs had passed the checks that this one failed."}}, "run_times": {"this_property": ["PBEsol single point (12 atoms, 50 k-points, spin-polarised): 20 s on 4 vCPUs (Intel Xeon).", "PBEsol single point (12 atoms, 384 k-points, spin-polarised): 25 s on 16 vCPUs (Intel Xeon).", "PBEsol relaxation, 2 runs (12 atoms, spin-polarised): 45 s (180 k-points, 4 steps) and 1.7 min (160 k-points, 15 steps) on 16 vCPUs (Intel Xeon).", "PBEsol DFPT electron–phonon coupling with its ground state and Boltzmann resistivity (12 atoms, 243 k-points, 9-point q-mesh, 4,608-point fine k- and q-mesh, spin-polarised): 5.9 h on 60 vCPUs (Intel Xeon).", "Together these used 357 vCPU-hours."]}}